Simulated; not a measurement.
{"formula": "Cr2Ni9Zn", "space_group": "P4/mmm", "property": "orbital make-up of the electronic states", "method": {"name": "r²SCAN, with Löwdin's projections of the states", "program": "our DFT code", "known_error": "In our tests on 61 crystals, our DFT code and VASP agreed within 0.05 eV on a centre and 1 point on a share nine times in ten, but another choice of orbitals often changes a share by 10 to 60% of itself, and typically moves a centre by 0.1 eV, or by 0.3 for an early metal's d and 0.7 for a metal's p."}, "notes": ["Our DFT code projects the states on free atoms' orbitals, made orthogonal by Löwdin's method, and our own script averages over energy, so counts and shares are approximate.", "A shell's centre is the mean energy of the middle 80% of its filled states, over all its element's atoms, and its marks are the means around their 10% and 90% points. Its count includes its share of the bonds, so a formally empty shell has one too.", "In our tests against measurement (in arXiv:1505.05245 and arXiv:2007.11150), r²SCAN put the d states of Zn and Cd 1.6 to 3.2 eV too high.", "Energies are from the Fermi level, and states are counted down to −12 eV, or −17 for Cr 3d and Zn 3d. A shell may have gaps between its marks, so its centre is a mean and needn't be a level. Weight in a distant band can pull a mark far out, and the centre too.", "Densities of states are of both spins, and are converged to about 5%, except beside narrow peaks and in dips. Those at the Fermi level are averaged over about 0.1 eV, so beside a steep edge they take in its tail.", "The rest of the states lies in shells that aren't named, such as most elements' outer s, or in no orbital, as between the atoms. Most metals' empty p shells aren't projected on, so their neighbours' counts and shares take in part of that weight.", "The remaining notes are on the crystal's structure and ground state.", "r²SCAN puts the magnetic metals Cr, Fe and Co too low in energy beside many of their compounds, so one that has been made can seem unstable, most of all where that element is among its competing phases.", "r²SCAN can give a metal moments that are too large, or that the real one lacks, and can choose the wrong order."], "caution": "The crystal's structure or ground state is in some doubt; see the notes after the results.", "structure": {"cell": {"a": 3.521, "c": 10.616}, "sites": [["Cr", "2g", 0, 0, 0.3319], ["Ni", "1c", 0.5, 0.5, 0], ["Ni", "2e", 0, 0.5, 0.5], ["Ni", "2h", 0.5, 0.5, 0.3329], ["Ni", "4i", 0, 0.5, 0.1674], ["Zn", "1a", 0, 0, 0]], "relaxed_in": "r²SCAN", "starting_structure": "a calculated one from the Alexandria database"}, "values": {"filled_shells": {"Cr 3d": {"electrons_per_atom": 5.1, "centre_eV": -2.51, "lower_mark_eV": -4.6, "upper_mark_eV": -0.4}, "Ni 3d": {"electrons_per_atom": 8.8, "centre_eV": -2.11, "lower_mark_eV": -3.9, "upper_mark_eV": -0.6}, "Zn 3d": {"electrons_per_atom": 10.0, "centre_eV": -7.32, "lower_mark_eV": -7.5, "upper_mark_eV": -6.5}}, "states_at_the_fermi_level_per_eV_per_atom": 1.06, "mean_states_per_eV_per_atom_in_ranges_from_the_fermi_level": {"−1.5 to 0 eV": 1.73, "−0.3 to 0 eV": 1.06, "0 to 0.3 eV": 0.97, "0 to 1.5 eV": 0.7}, "shares_at_the_fermi_level_percent": {"Ni 3d": 74, "Cr 3d": 20, "the rest": 6}, "states_at_the_fermi_level_per_eV_per_atom_of_its_element": {"Cr 3d": 1.27, "Ni 3d": 1.04, "Zn 3d": 0.015}}, "ground_state": {"method": "r²SCAN", "program": "our DFT code", "energy_above_hull_meV_per_atom": 16, "magnetic_order": "ferrimagnetic", "kind_of_order_is_decided_in_this_method": false}, "notes_on_the_results": {"notes": ["Within 1.5 eV of the Fermi level the density of states, per eV and atom and averaged over about 0.1 eV, is highest (2.57) at the lower end of that range. Within 1.5 eV of the Fermi level it is lowest (0.44) at +0.75 eV.", "The remaining notes are on the crystal's structure and ground state.", "The magnetic order is undecided, since the lowest states are too close to rank with confidence."]}, "run_times": {"this_property": ["Our DFT code, r²SCAN single point with density of states (12 atoms, 400 k-points, 2,527-point k-mesh for the density of states, spin-polarised): 49 s on 16 vCPUs (AMD EPYC)."]}}